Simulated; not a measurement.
{"material": "Ge/Si₀.₅₉₃₇₅Ge₀.₄₀₆₂₅ on Si₀.₂₅Ge₀.₇₅(110)", "family": "junctions of silicon, germanium and tin", "design": {"substrate": "Si0.25Ge0.75", "face": "110", "first": "Ge", "second": "Si0.59375Ge0.40625"}, "junction": "Ge/Si₀.₅₉₃₇₅Ge₀.₄₀₆₂₅ on Si₀.₂₅Ge₀.₇₅(110)", "substrate": "Si0.25Ge0.75", "face": "110", "method": "VASP. Each layer is strained to the substrate's lattice and relaxed in r²SCAN+rVV10. Its band edges are HSE06's, plus the shift that spin–orbit coupling gives the valence edge in r²SCAN. A superlattice of the two, relaxed in r²SCAN, lines them up. An alloy's conduction edge is the centre of its lowest unfolded valley. Its valence edge comes from the centre of its cell's three top levels, split again by the standard three-band formula, with its parents' calculated splitting under this strain and the cell's own strength of spin–orbit coupling.", "check_against_measurements": {"summary": "Against 19 measured junctions on (001), the barrier for holes missed by 0.10 eV on average, which passed narrowly. Most were measured by only one laboratory each, 17 have pure silicon as one side, and only three differ in tin, by up to 10%. The four barriers for electrons all join silicon to alloys with at most 35% germanium, so those in germanium-rich or tin alloys are unchecked, as are junctions of germanium with its tin alloys, the (110) face and the gaps.", "properties": {"barrier for holes": {"bar": "met", "least_change_taken_as_resolved": "0.2 eV"}, "barrier for electrons": {"bar": "missed, with only four measured junctions against the six needed, though those were 0.05 eV off on average", "least_change_taken_as_resolved": "0.2 eV"}}}, "limits": "The atoms are at rest and the interfaces abrupt. Each layer is taken as coherent and uniform, whether or not it could be grown so. This method's gaps are mostly too small, by up to about 0.3 eV in cubic III–V compounds, 0.5 in cubic II–VI ones and 0.9 in ZnO, so it can close a narrow gap that is really open. Against the centre of the top levels in cells of 256 atoms, in r²SCAN without spin–orbit coupling, an alloy's valence edge was mostly within 0.04 eV, but up to 0.12 too low in alloys of very unlike anions, whose highest, partly localised level lay up to 0.18 above it. The small cell also mixes the valleys, so the conduction edge can lie 0.3 eV above the cell's lowest level, and is then uncertain by about 0.1.", "definition": "A barrier is the step in energy that a carrier meets in passing from the first layer into the second, as the mean of the superlattice's two interfaces. For electrons it is the second layer's conduction edge less the first's, and for holes the first layer's valence edge less the second's.", "barriers_eV": {"HSE06": {"electrons": -0.183, "holes": 0.407}, "HSE06 with spin–orbit coupling": {"electrons": -0.183, "holes": 0.479}}, "alignment_as_calculated": "of type II, with electrons in the second layer and holes in the first, whose edges lie 0.46 eV apart, though its smaller barrier is near enough to zero for the method's error to change the type", "first_layer": {"material": "Ge", "cell": "four atoms", "unstrained_a_by_Vegards_law_A": 5.65, "mean_strain_in_plane_percent": -0.96, "strain_along_growth_axis_percent": 0.44, "mean_tensile_stress_in_plane_GPa": -1.8, "mean_bond_lengths_A": {"Ge–Ge": 2.435}, "band_gap_eV": {"HSE06": 0.739, "HSE06 with spin–orbit coupling": 0.646}, "HSE06_valleys_above_conduction_edge_eV": {"L": [0.16, 0.16, -0.0, -0.0], "Δ": [0.27, 0.27, 0.18], "Γ": [0.26], "X": [0.47, 0.47, 0.29]}, "r2SCAN_splitting_of_top_two_valence_bands_eV": 0.071, "structure_before_relaxing": {"cell_A": [[3.957, 0.0, 0.0], [0.0, 5.596, 0.0], [0.0, 0.0, 4.018]], "symbols": ["Ge", "Ge", "Ge", "Ge"], "positions_A": [[0.0, 0.0, 1.005], [0.0, 1.399, 3.014], [1.978, 2.798, 3.014], [1.978, 4.197, 1.005]]}, "structure_after_relaxing": {"cell_A": [[3.957, 0.0, 0.0], [0.0, 5.596, 0.0], [0.0, 0.0, 4.013]], "symbols": ["Ge", "Ge", "Ge", "Ge"], "positions_A": [[0.0, 0.005, 1.003], [-0.0, 1.394, 3.01], [1.978, 2.803, 3.01], [1.978, 4.192, 1.003]]}}, "second_layer": {"material": "Si0.59375Ge0.40625", "cell": "one special quasirandom structure of 32 atoms", "unstrained_a_by_Vegards_law_A": 5.521, "mean_strain_in_plane_percent": 1.36, "strain_along_growth_axis_percent": -0.76, "mean_tensile_stress_in_plane_GPa": 3.0, "mean_bond_lengths_A": {"Ge–Ge": 2.453, "Si–Ge": 2.413, "Si–Si": 2.376}, "band_gap_eV": {"HSE06": 0.963, "HSE06 with spin–orbit coupling": 0.942}, "HSE06_valleys_above_conduction_edge_eV": {"Δ": [0.0, 0.0, 0.03], "X": [0.12, 0.11, 0.05], "L": [0.32, 0.33, 0.56, 0.55], "Γ": [1.43]}, "splitting_of_top_two_valence_bands_from_its_parents_under_this_strain_eV": 0.137, "small_cells_own_highest_level_above_the_valence_edge_eV": 0.006, "structure_before_relaxing": {"cell_A": [[7.914, 0.0, 0.0], [0.0, 11.192, 0.0], [0.0, 0.0, 7.745]], "symbols": ["Ge", "Si", "Si", "Si", "Ge", "Si", "Ge", "Si", "Ge", "Ge", "Si", "Si", "Si", "Ge", "Ge", "Ge", "Ge", "Si", "Si", "Si", "Si", "Si", "Si", "Ge", "Si", "Si", "Si", "Ge", "Si", "Ge", "Ge", "Si"], "positions_A": [[0.0, 0.0, 0.968], [0.0, 1.399, 2.904], [1.978, 2.798, 2.904], [1.978, 4.197, 0.968], [0.0, 0.0, 4.841], [0.0, 1.399, 6.777], [1.978, 2.798, 6.777], [1.978, 4.197, 4.841], [0.0, 5.596, 0.968], [0.0, 6.995, 2.904], [1.978, 8.394, 2.904], [1.978, 9.793, 0.968], [0.0, 5.596, 4.841], [0.0, 6.995, 6.777], [1.978, 8.394, 6.777], [1.978, 9.793, 4.841], [3.957, 0.0, 0.968], [3.957, 1.399, 2.904], [5.935, 2.798, 2.904], [5.935, 4.197, 0.968], [3.957, 0.0, 4.841], [3.957, 1.399, 6.777], [5.935, 2.798, 6.777], [5.935, 4.197, 4.841], [3.957, 5.596, 0.968], [3.957, 6.995, 2.904], [5.935, 8.394, 2.904], [5.935, 9.793, 0.968], [3.957, 5.596, 4.841], [3.957, 6.995, 6.777], [5.935, 8.394, 6.777], [5.935, 9.793, 4.841]]}, "structure_after_relaxing": {"cell_A": [[7.914, 0.0, 0.0], [0.0, 11.192, 0.0], [0.0, 0.0, 7.749]], "symbols": ["Ge", "Si", "Si", "Si", "Ge", "Si", "Ge", "Si", "Ge", "Ge", "Si", "Si", "Si", "Ge", "Ge", "Ge", "Ge", "Si", "Si", "Si", "Si", "Si", "Si", "Ge", "Si", "Si", "Si", "Ge", "Si", "Ge", "Ge", "Si"], "positions_A": [[0.027, 0.019, 0.984], [0.003, 1.463, 2.902], [1.986, 2.797, 2.917], [2.011, 4.185, 1.001], [-0.032, 0.027, 4.827], [-0.021, 1.43, 6.784], [1.99, 2.802, 6.768], [1.982, 4.215, 4.809], [-0.007, 5.533, 0.984], [0.001, 7.022, 2.932], [2.011, 8.385, 2.886], [1.984, 9.795, 0.999], [0.026, 5.561, 4.828], [0.005, 6.968, 6.754], [1.987, 8.402, 6.803], [2.013, 9.826, 4.813], [3.931, 0.025, 0.98], [3.956, 1.437, 2.93], [5.929, 2.776, 2.885], [5.902, 4.164, 0.978], [3.987, 0.031, 4.831], [3.98, 1.405, 6.755], [5.925, 2.781, 6.801], [5.932, 4.195, 4.834], [3.963, 5.556, 1.007], [3.956, 6.991, 2.903], [5.902, 8.377, 2.938], [5.931, 9.79, 1.002], [3.931, 5.579, 4.806], [3.952, 6.939, 6.784], [5.925, 8.395, 6.746], [5.901, 9.816, 4.808]]}}, "superlattice_before_relaxing": {"cell_A": [[7.914, 0.0, 0.0], [0.0, 11.192, 0.0], [0.0, 0.0, 31.549]], "symbols": ["Ge", "Ge", "Ge", "Ge", "Ge", "Ge", "Ge", "Ge", "Ge", "Ge", "Ge", "Ge", "Ge", "Ge", "Ge", "Ge", "Ge", "Ge", "Ge", "Ge", "Ge", "Ge", "Ge", "Ge", "Ge", "Ge", "Ge", "Ge", "Ge", "Ge", "Ge", "Ge", "Ge", "Ge", "Ge", "Ge", "Ge", "Ge", "Ge", "Ge", "Ge", "Ge", "Ge", "Ge", "Ge", "Ge", "Ge", "Ge", "Ge", "Ge", "Ge", "Ge", "Ge", "Ge", "Ge", "Ge", "Ge", "Ge", "Ge", "Ge", "Ge", "Ge", "Ge", "Ge", "Ge", "Si", "Si", "Si", "Ge", "Si", "Ge", "Si", "Ge", "Ge", "Si", "Si", "Si", "Ge", "Ge", "Ge", "Ge", "Si", "Si", "Si", "Si", "Si", "Si", "Ge", "Si", "Si", "Si", "Ge", "Si", "Ge", "Ge", "Si", "Ge", "Si", "Si", "Si", "Ge", "Si", "Ge", "Si", "Ge", "Ge", "Si", "Si", "Si", "Ge", "Ge", "Ge", "Ge", "Si", "Si", "Si", "Si", "Si", "Si", "Ge", "Si", "Si", "Si", "Ge", "Si", "Ge", "Ge", "Si"], "positions_A": [[0.0, 0.005, 1.003], [0.0, 1.394, 3.01], [1.978, 2.803, 3.01], [1.978, 4.192, 1.003], [0.0, 0.005, 5.016], [0.0, 1.394, 7.022], [1.978, 2.803, 7.022], [1.978, 4.192, 5.016], [0.0, 0.005, 9.029], [0.0, 1.394, 11.035], [1.978, 2.803, 11.035], [1.978, 4.192, 9.029], [0.0, 0.005, 13.042], [0.0, 1.394, 15.048], [1.978, 2.803, 15.048], [1.978, 4.192, 13.042], [0.0, 5.601, 1.003], [0.0, 6.99, 3.01], [1.978, 8.399, 3.01], [1.978, 9.788, 1.003], [0.0, 5.601, 5.016], [0.0, 6.99, 7.022], [1.978, 8.399, 7.022], [1.978, 9.788, 5.016], [0.0, 5.601, 9.029], [0.0, 6.99, 11.035], [1.978, 8.399, 11.035], [1.978, 9.788, 9.029], [0.0, 5.601, 13.042], [0.0, 6.99, 15.048], [1.978, 8.399, 15.048], [1.978, 9.788, 13.042], [3.957, 0.005, 1.003], [3.957, 1.394, 3.01], [5.935, 2.803, 3.01], [5.935, 4.192, 1.003], [3.957, 0.005, 5.016], [3.957, 1.394, 7.022], [5.935, 2.803, 7.022], [5.935, 4.192, 5.016], [3.957, 0.005, 9.029], [3.957, 1.394, 11.035], [5.935, 2.803, 11.035], [5.935, 4.192, 9.029], [3.957, 0.005, 13.042], [3.957, 1.394, 15.048], [5.935, 2.803, 15.048], [5.935, 4.192, 13.042], [3.957, 5.601, 1.003], [3.957, 6.99, 3.01], [5.935, 8.399, 3.01], [5.935, 9.788, 1.003], [3.957, 5.601, 5.016], [3.957, 6.99, 7.022], [5.935, 8.399, 7.022], [5.935, 9.788, 5.016], [3.957, 5.601, 9.029], [3.957, 6.99, 11.035], [5.935, 8.399, 11.035], [5.935, 9.788, 9.029], [3.957, 5.601, 13.042], [3.957, 6.99, 15.048], [5.935, 8.399, 15.048], [5.935, 9.788, 13.042], [0.027, 0.019, 17.035], [0.003, 1.463, 18.953], [1.986, 2.797, 18.968], [2.011, 4.185, 17.052], [7.882, 0.027, 20.878], [7.893, 1.43, 22.835], [1.99, 2.802, 22.819], [1.982, 4.215, 20.86], [7.906, 5.533, 17.035], [0.001, 7.022, 18.983], [2.011, 8.385, 18.937], [1.984, 9.795, 17.05], [0.026, 5.561, 20.879], [0.005, 6.968, 22.806], [1.987, 8.402, 22.854], [2.013, 9.826, 20.864], [3.931, 0.025, 17.031], [3.956, 1.437, 18.982], [5.929, 2.776, 18.936], [5.902, 4.164, 17.029], [3.987, 0.031, 20.882], [3.98, 1.405, 22.806], [5.925, 2.781, 22.852], [5.932, 4.195, 20.885], [3.963, 5.556, 17.058], [3.956, 6.991, 18.954], [5.902, 8.377, 18.989], [5.931, 9.79, 17.053], [3.931, 5.579, 20.857], [3.952, 6.939, 22.836], [5.925, 8.395, 22.797], [5.901, 9.816, 20.86], [0.027, 0.019, 24.784], [0.003, 1.463, 26.702], [1.986, 2.797, 26.717], [2.011, 4.185, 24.801], [7.882, 0.027, 28.627], [7.893, 1.43, 30.584], [1.99, 2.802, 30.567], [1.982, 4.215, 28.608], [7.906, 5.533, 24.784], [0.001, 7.022, 26.732], [2.011, 8.385, 26.686], [1.984, 9.795, 24.799], [0.026, 5.561, 28.628], [0.005, 6.968, 30.554], [1.987, 8.402, 30.603], [2.013, 9.826, 28.613], [3.931, 0.025, 24.78], [3.956, 1.437, 26.73], [5.929, 2.776, 26.685], [5.902, 4.164, 24.778], [3.987, 0.031, 28.631], [3.98, 1.405, 30.555], [5.925, 2.781, 30.601], [5.932, 4.195, 28.634], [3.963, 5.556, 24.807], [3.956, 6.991, 26.703], [5.902, 8.377, 26.738], [5.931, 9.79, 24.802], [3.931, 5.579, 28.606], [3.952, 6.939, 30.584], [5.925, 8.395, 30.546], [5.901, 9.816, 28.608]]}, "superlattice_after_relaxing": {"cell_A": [[7.914, 0.0, 0.0], [0.0, 11.192, 0.0], [0.0, 0.0, 31.549]], "symbols": ["Ge", "Ge", "Ge", "Ge", "Ge", "Ge", "Ge", "Ge", "Ge", "Ge", "Ge", "Ge", "Ge", "Ge", "Ge", "Ge", "Ge", "Ge", "Ge", "Ge", "Ge", "Ge", "Ge", "Ge", "Ge", "Ge", "Ge", "Ge", "Ge", "Ge", "Ge", "Ge", "Ge", "Ge", "Ge", "Ge", "Ge", "Ge", "Ge", "Ge", "Ge", "Ge", "Ge", "Ge", "Ge", "Ge", "Ge", "Ge", "Ge", "Ge", "Ge", "Ge", "Ge", "Ge", "Ge", "Ge", "Ge", "Ge", "Ge", "Ge", "Ge", "Ge", "Ge", "Ge", "Ge", "Si", "Si", "Si", "Ge", "Si", "Ge", "Si", "Ge", "Ge", "Si", "Si", "Si", "Ge", "Ge", "Ge", "Ge", "Si", "Si", "Si", "Si", "Si", "Si", "Ge", "Si", "Si", "Si", "Ge", "Si", "Ge", "Ge", "Si", "Ge", "Si", "Si", "Si", "Ge", "Si", "Ge", "Si", "Ge", "Ge", "Si", "Si", "Si", "Ge", "Ge", "Ge", "Ge", "Si", "Si", "Si", "Si", "Si", "Si", "Ge", "Si", "Si", "Si", "Ge", "Si", "Ge", "Ge", "Si"], "positions_A": [[-0.004, 0.039, 0.976], [-0.0, 1.391, 3.011], [1.978, 2.803, 3.012], [1.979, 4.176, 0.995], [0.001, 0.002, 5.017], [0.001, 1.394, 7.023], [1.98, 2.806, 7.025], [1.979, 4.195, 5.017], [0.0, 0.007, 9.033], [-0.0, 1.39, 11.045], [1.979, 2.8, 11.048], [1.979, 4.189, 9.039], [0.001, 0.011, 13.06], [0.006, 1.404, 15.069], [1.985, 2.833, 15.084], [1.978, 4.192, 13.053], [-0.007, 5.586, 1.003], [-0.002, 6.986, 3.004], [1.978, 8.406, 3.002], [1.978, 9.81, 1.0], [0.001, 5.607, 5.017], [0.0, 6.989, 7.026], [1.979, 8.399, 7.031], [1.979, 9.781, 5.02], [0.0, 5.6, 9.032], [-0.001, 6.991, 11.036], [1.978, 8.403, 11.049], [1.979, 9.788, 9.038], [0.001, 5.605, 13.04], [0.005, 6.978, 15.054], [1.983, 8.405, 15.087], [1.979, 9.783, 13.064], [3.962, 0.036, 0.971], [3.958, 1.393, 3.004], [5.936, 2.802, 3.014], [5.935, 4.151, 0.98], [3.956, 0.002, 5.011], [3.957, 1.393, 7.019], [5.935, 2.806, 7.024], [5.935, 4.196, 5.016], [3.957, 0.008, 9.031], [3.958, 1.39, 11.042], [5.936, 2.802, 11.049], [5.935, 4.189, 9.038], [3.956, 0.007, 13.053], [3.951, 1.396, 15.059], [5.929, 2.821, 15.086], [5.936, 4.19, 13.058], [3.964, 5.584, 0.999], [3.959, 6.989, 3.0], [5.937, 8.406, 3.001], [5.936, 9.798, 0.993], [3.957, 5.608, 5.016], [3.957, 6.988, 7.029], [5.936, 8.399, 7.026], [5.936, 9.784, 5.016], [3.957, 5.602, 9.041], [3.958, 6.993, 11.05], [5.936, 8.404, 11.043], [5.935, 9.789, 9.033], [3.956, 5.603, 13.058], [3.952, 6.957, 15.094], [5.93, 8.384, 15.062], [5.935, 9.783, 13.058], [0.031, -0.012, 17.063], [0.003, 1.466, 18.951], [1.986, 2.798, 18.964], [2.011, 4.201, 17.061], [7.88, 0.031, 20.877], [7.892, 1.431, 22.834], [1.99, 2.799, 22.815], [1.982, 4.211, 20.858], [7.912, 5.546, 17.035], [0.002, 7.025, 18.989], [2.012, 8.377, 18.944], [1.984, 9.776, 17.053], [0.026, 5.554, 20.877], [0.004, 6.968, 22.8], [1.987, 8.404, 22.845], [2.013, 9.833, 20.859], [3.926, -0.004, 17.063], [3.955, 1.44, 18.985], [5.928, 2.778, 18.93], [5.902, 4.201, 17.051], [3.988, 0.037, 20.885], [3.981, 1.407, 22.809], [5.925, 2.779, 22.85], [5.932, 4.189, 20.883], [3.958, 5.57, 17.063], [3.954, 6.991, 18.964], [5.9, 8.37, 18.996], [5.93, 9.78, 17.063], [3.931, 5.571, 20.856], [3.951, 6.939, 22.828], [5.925, 8.396, 22.792], [5.9, 9.82, 20.857], [0.027, 0.019, 24.78], [0.003, 1.468, 26.694], [1.986, 2.801, 26.705], [2.01, 4.186, 24.792], [7.881, 0.022, 28.609], [7.887, 1.423, 30.562], [1.985, 2.773, 30.531], [1.982, 4.215, 28.598], [7.906, 5.533, 24.779], [0.001, 7.02, 26.732], [2.012, 8.381, 26.674], [1.984, 9.795, 24.791], [0.025, 5.556, 28.63], [-0.001, 6.979, 30.549], [1.983, 8.397, 30.565], [2.013, 9.832, 28.592], [3.93, 0.024, 24.778], [3.955, 1.441, 26.724], [5.928, 2.777, 26.673], [5.901, 4.165, 24.77], [3.988, 0.032, 28.62], [3.986, 1.405, 30.543], [5.931, 2.764, 30.563], [5.932, 4.195, 28.618], [3.962, 5.553, 24.796], [3.955, 6.987, 26.69], [5.9, 8.371, 26.731], [5.931, 9.788, 24.799], [3.932, 5.575, 28.591], [3.956, 6.97, 30.54], [5.929, 8.41, 30.531], [5.901, 9.821, 28.591]]}, "run_times": ["r²SCAN+rVV10 relaxation of a strained layer in VASP, 2 runs (4 to 32 atoms): 127 to 991 s each on 16 vCPUs (AMD EPYC, Intel Xeon).", "r²SCAN and HSE06 levels of a strained layer in VASP, 2 runs (4 to 32 atoms): 254 to 1,777 s each on 16 vCPUs (AMD EPYC).", "r²SCAN levels of a strained layer, without and with spin–orbit coupling, in VASP, 2 runs (4 to 32 atoms): 65 to 603 s each on 16 vCPUs (AMD EPYC).", "r²SCAN relaxation of the superlattice in VASP (128 atoms): 1,857 s on 60 vCPUs (AMD EPYC)."]}